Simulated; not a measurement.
{"formula": "Bi2CuO4", "space_group": "P4/ncc", "property": "surface energy and band edges", "of": {"face": "(0 0 1)", "termination": "CuO4, with 4 Bi at 0.95 Å beneath it as cut"}, "method": {"name": "r²SCAN on a slab", "program": "dft", "known_error": "Magnets with a gap are untested, and on ten faces of other crystals ionisation energies were on average 0.8 eV too low in r²SCAN and 0.4 eV off in HSE06, and up to 1.7 and 1.1 too low."}, "notes": ["The slab was started in the crystal's magnetic order, and no other was tried at the face.", "The band edges are the crystal's own, and leave out the face's states in the gap.", "The moments are sizes, for each element's outermost atoms, however deep those lie. Each is within a sphere whose radius is about 0.4 of its atom's shortest bond, so a change in that bond at the face changes the value by that alone.", "The cut breaks 11.1 Bi–O (2.33 Å) bonds per nm², for the two new faces together.", "The slab's atoms weren't shaken in DFT, so any distortion that orders the orbitals at the face may have been missed. In our tests with a U on six faces whose ions have a choice of orbitals, shaking lowered two surface energies, by 12 and 23%.", "The slab is bare and stoichiometric. A learned potential (PET-OMat) chose its cut and starting positions, from which r²SCAN relaxed it, with its middle held. A reconstruction may have been missed.", "The remaining notes are on the crystal's structure and ground state.", "r²SCAN can choose the wrong magnetic order, or give one to a crystal that really has none."], "caution": "The crystal's structure or ground state is in some doubt; see the notes after the results.", "structure": {"origin_choice": 2, "cell": {"a": 8.497, "c": 5.849}, "sites": [["Bi", "8f", 0.0815, 0.9185, 0.25], ["Cu", "4c", 0.25, 0.25, 0.0772], ["O", "16g", 0.0488, 0.1439, 0.0895]], "relaxed_in": "r²SCAN", "starting_structure": "a measured one from the Crystallography Open Database", "slab": {"atoms": 84, "thickness_A": 17.5, "surface_cell": {"a": 8.5, "b": 8.5, "gamma": 90.0}}}, "values": {"surface_energy_J_per_m2": 0.48, "ionisation_energy_eV": 4.86, "electron_affinity_eV": 3.54, "gap_at_face_eV": 0.93, "empty_surface_states_below_conduction_bottom_eV": 0.39, "tensile_surface_stress_averaged_over_directions_N_per_m": 0.6, "outer_atoms_move_out_from_slab_middle_A": {"O": -0.18, "Cu": -0.07}, "moment_within_spheres_of_topmost_atoms_μB": {"Cu": 0.61}, "their_moment_within_spheres_in_the_crystal_μB": {"Cu": 0.62}}, "ground_state": {"method": "r²SCAN", "program": "dft", "energy_above_hull_meV_per_atom": 0, "magnetic_order": "antiferromagnetic"}, "notes_on_the_results": {"notes": ["A calculation of the band edges in HSE06 failed.", "The values leave out spin–orbit coupling, which takes the crystal's gap from 1.32 to 1.28 eV, and can move both band edges.", "The remaining notes are on the crystal's structure and ground state.", "Without a U, the gap in r²SCAN of a compound with moments on an open d shell can be several times too narrow."]}, "run_times": {"this_property": ["The learned potential PET-OMat, first guess at the structure, which DFT may not use (28 atoms): 12 s on 4 vCPUs (AMD EPYC).", "The learned potential PET-OMat, screening and relaxations of candidate slabs, 4 runs: from 72 s (at most 96 atoms, 1 face) to 4.6 min (at most 191 atoms, 7 faces) on 16 vCPUs, summing to 10 min.", "r²SCAN relaxation in a fixed cell, 6 runs (spin-polarised, cell with vacuum): from 52 s (56 atoms, 4 k-points, 7 steps) to 4.6 min (84 atoms, 12 k-points, 7 steps) on 16 vCPUs (AMD EPYC), summing to 11 min.", "r²SCAN single point, 11 runs (spin-polarised): from 24 s (56 atoms, 3 k-points, cell with vacuum) to 4.2 min (84 atoms, 20 k-points, cell with vacuum) on 16 vCPUs (AMD EPYC), summing to 14 min.", "r²SCAN single point, 2 runs (28 atoms, spin-polarised): 39 s (32 k-points) and 50 s (45 k-points) on 4 vCPUs (AMD EPYC).", "r²SCAN single point with band energies, 3 runs (84 atoms, spin-polarised, cell with vacuum): from 2.3 min (16 k-points, bands at 11 k-points) to 7.4 min (20 k-points, bands at 29 k-points) on 16 vCPUs (AMD EPYC), summing to 14 min.", "r²SCAN single point with band energies (28 atoms, 16 k-points, bands at 1 k-point, spin-polarised): 26 s on 4 vCPUs (AMD EPYC).", "HSE06 single point with band energies (28 atoms, 16 k-points, bands at 2 k-points, spin-polarised): 2.5 min on 16 vCPUs (AMD EPYC).", "HSE06 single point, unfinished, 2 runs (56 atoms, spin-polarised, cell with vacuum): 6.0 h (6 k-points) and 7.5 h (4 k-points) on 16 vCPUs (AMD EPYC).", "HSE06 single point (56 atoms, 3 k-points, spin-polarised, cell with vacuum): 35 min on 16 vCPUs (AMD EPYC).", "Together these used 240 vCPU-hours.", "These runs were for 3 cuts of its faces together."]}}